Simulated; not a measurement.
{"formula": "Li3CuNb4O12", "space_group": "P1", "property": "band gap", "method": {"name": "HSE06, without phonons or spin–orbit coupling, but for the values that name the coupling", "program": "dft", "known_error": "In our tests on 25 oxides of early transition metals to which it gave 2 to 4 eV, HSE06 missed the measured gap, mostly an edge of absorption, by 0.4 eV on average, and was usually too wide."}, "notes": ["Whether the gap is direct is left open, since the calculated cell is nearly 2 copies of a smaller one, whose bands it folds together.", "The remaining notes are on the crystal's structure and ground state.", "r²SCAN binds monovalent Cu in oxides too weakly against divalent Cu and the metal, by about 0.1 eV for each Cu atom in our test against measurement. So it makes Cu₂O unstable against CuO and Cu, though the real one is stable."], "structure": {"cell": {"a": 5.161, "b": 5.526, "c": 7.56, "alpha": 84.64, "beta": 89.98, "gamma": 89.95}, "sites": [["Li", "1a", 0, 0, 0], ["Li", "1a", -0.0003, 0.9967, 0.4934], ["Li", "1a", 0.4927, 0.5028, 0.9983], ["Cu", "1a", 0.4971, 0.5907, 0.5393], ["Nb", "1a", 0.498, 0.0656, 0.7758], ["Nb", "1a", 0.5, 0.071, 0.2754], ["Nb", "1a", 0.9937, 0.5664, 0.7865], ["Nb", "1a", 0.9946, 0.5594, 0.2798], ["O", "1a", 0.1229, 0.6106, 0.0439], ["O", "1a", 0.1784, 0.9174, 0.7384], ["O", "1a", 0.1824, 0.2822, 0.3588], ["O", "1a", 0.2955, 0.7937, 0.3598], ["O", "1a", 0.3191, 0.415, 0.7451], ["O", "1a", 0.3724, 0.1077, 0.042], ["O", "1a", 0.6259, 0.0988, 0.5434], ["O", "1a", 0.6783, 0.41, 0.2298], ["O", "1a", 0.6928, 0.7889, 0.8652], ["O", "1a", 0.8051, 0.2874, 0.8628], ["O", "1a", 0.8127, 0.9104, 0.2363], ["O", "1a", 0.8803, 0.6114, 0.5441]], "relaxed_in": "r²SCAN", "starting_structure": "a calculated one from the Alexandria database"}, "values": {"band_gap_eV": 2.61, "gap_type": null, "least_direct_gap_eV": null, "band_gap_with_spin_orbit_eV": 2.54}, "ground_state": {"method": "r²SCAN", "program": "dft", "energy_above_hull_meV_per_atom": 26, "band_gap_eV": 1.43, "magnetic_order": "none"}, "notes_on_the_results": {"notes": ["The gap with spin–orbit coupling is HSE06's, less the 0.07 eV that the coupling takes from the gap in r²SCAN on this structure."]}, "run_times": {"this_property": ["HSE06 single point with band energies (20 atoms, 72 k-points, bands at 7 k-points): 33 s on 16 vCPUs (AMD EPYC).", "r²SCAN+SOC single point with band energies (20 atoms, 48 k-points, with a search for the band edges over many further k-points): 1.9 min on 16 vCPUs (Intel Xeon).", "Together these used 38 vCPU-minutes.", "Of these, the runs added for a study of the band edges with spin–orbit coupling (methods run: r²SCAN+SOC) used 30 vCPU-minutes.", "A calculation may also rest on runs that weren't added for it."]}}